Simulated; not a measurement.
{"material": "amorphous SiO₂/largely crystalline HfO₂ with an oxide layer of 75% Ba and 25% Ag", "family": "dipole layers between amorphous silica and largely crystalline hafnia", "design": {"dopant": "Ba", "codopant": "Ag", "share": 25}, "added_cations_1e14_per_cm2": {"Ag": 1.81, "Ba": 5.44}, "method": "Learned potentials made this structure. NEP89 quenched the two films, and PET-MAD relaxed them, and then, with every mass set to 25 u, melted the middle of the stack at 5000 K, held it at 3200 K for 4.5 ps, cooled it to 1400 K in 9 ps and then to 100 K, and relaxed it. r²SCAN at 500 eV (PAW, Γ point, dipole correction) then relaxed it for up to 12 steps, towards 0.12 eV/Å. Atoms tagged 0 stayed where the potentials put them, and those tagged 2 moved as one body. The undoped stacks' and crystalline oxides' values were calculated beforehand in the DFT code, with the same PAW files. A threshold shift is the vacuum step of a blank, which is the same stack with a layer of HfO₂, less this stack's.", "check_against_measurements": "This method missed its check: for six elements, differences between mean shifts were 0.32 V off, where 0.25 was allowed and predicting no change gives 0.44. That supports a large change's direction, and not its size. The other quantities are unchecked. No measured shift was compared for Ag. No measured shift was compared for Ba.", "limits": "There is no silicon channel, gate metal or fixed charge, and the layer was put at the interface by hand. The potentials have no explicit long-range electrostatics. PET-MAD's energies favour large dipoles more than r²SCAN's do, so it probably exaggerates differences between layers. The slab's free faces can set its gap. The melt's height is fixed by an assumed volume for each oxide, which the added thickness mostly repeats.", "note": "This is one small glass. Its step scatters from glass to glass by 0.6 to 1.2 V, depending on the layer, so only the mean of many is a prediction. A state's shares are as the DFT code divides it among the atoms, and another division would give other shares.", "zero_of_the_shifts": "The blank only adds HfO₂ to HfO₂, which should shift nothing, yet its vacuum step lies 0.26 ± 0.05 V from that of the stack with no layer, for an unknown cause. So the zero of these shifts is unsure by about that much, and those from the blank were mostly more negative than the measured ones.", "threshold_shift_of_all_cells_V": {"mean": -1.365, "standard_error": 0.095, "cells": 126, "mean_from_the_stack_with_no_layer": -1.102}, "r2SCAN": {"vacuum_step_hafnia_less_silica_eV": 0.689, "slab_gap_eV": 2.799, "highest_filled_state_shares": {"O": 0.4, "Si": 0.01, "Hf": 0.03, "Ag": 0.56, "Ba": 0.0}, "lowest_empty_state_shares": {"O": 0.7, "Si": 0.25, "Hf": 0.0, "Ag": 0.01, "Ba": 0.03}, "threshold_shift_V": -2.595, "largest_force_left_eV_per_angstrom": 0.1, "dopants": {"Ag": {"effective_coordination_number": 2.46, "oxygen_bond_angstrom": 2.178, "share_of_its_oxygens_on_Si": 0.75, "share_of_its_oxygens_on_Hf": 0.75}, "Ba": {"effective_coordination_number": 5.8, "oxygen_bond_angstrom": 2.721, "share_of_its_oxygens_on_Si": 0.58, "share_of_its_oxygens_on_Hf": 0.52}}, "Si_O_Si_bridges": 40, "oxygens_on_one_Si": 16, "O_O_bonds": 0}, "structure_from_the_learned_potentials": {"cell_angstrom": [10.5, 10.5, 29.0], "elements": "O O O O O Si O Si O O O O Si O Si O Si O Si O O O O Si O Si Si Si O Si O O O Si O Si Si O Si Si O O Si O O Si O Si O O O O O O O Si Si O O O O Si O O O O O O Si O O Si O Hf O O O O Hf Hf O O Hf O O Hf O O Hf O Hf O O O O O Hf O Hf O O O O O O O Hf O O O Hf Hf Hf O O Hf O Hf Hf O O O Hf Hf Hf O O O O O O Hf Hf Hf O O Hf O O O O O O Hf Ag Ba O O O O Ba Ag Ba Ba O Ba Ba O O", "tags": "000101110101011001100000000101101110000000101101110011000101111110111101122221211211221121212222121122221221211221121212221111222112111211111212111111111111111", "positions_angstrom": [[1.98, 3.914, 7.771], [7.871, 2.614, 7.889], [5.545, 5.747, 6.393], [4.312, 6.803, 8.864], [4.013, 0.08, 5.812], [3.001, 2.029, 13.166], [5.733, 5.235, 10.467], [2.81, 4.63, 11.864], [9.98, 6.447, 5.011], [9.062, 3.511, 15.321], [4.756, 4.007, 8.16], [6.775, 4.517, 12.958], [0.583, 4.335, 8.5], [5.724, 8.549, 10.315], [3.588, 10.497, 11.998], [0.914, 9.46, 8.75], [7.845, 2.907, 6.274], [2.333, 3.104, 12.16], [1.963, 0.126, 9.382], [8.814, 4.104, 5.752], [8.344, 1.584, 5.438], [6.611, 7.559, 8.07], [1.002, 4.284, 5.357], [5.262, 9.753, 6.429], [1.362, 9.98, 6.236], [8.335, 0.04, 5.96], [10.143, 5.045, 5.851], [10.061, 0.76, 11.149], [5.351, 8.254, 5.805], [6.922, 0.153, 15.789], [9.825, 1.637, 12.432], [2.798, 0.661, 8.064], [9.03, 6.104, 16.199], [8.835, 8.666, 12.455], [2.338, 0.481, 12.961], [9.176, 7.733, 5.649], [5.084, 4.227, 6.591], [10.095, 8.07, 6.946], [2.203, 3.553, 6.183], [0.196, 9.522, 7.302], [6.27, 3.27, 6.023], [4.989, 9.603, 8.016], [5.705, 5.357, 12.179], [9.394, 0.018, 7.216], [4.069, 4.763, 16.639], [4.494, 5.174, 9.377], [2.123, 1.965, 5.878], [5.878, 8.497, 11.932], [9.88, 9.679, 11.604], [8.153, 3.543, 10.279], [6.756, 10.362, 6.3], [8.835, 9.25, 5.032], [4.575, 9.314, 12.483], [4.362, 1.448, 12.27], [10.26, 2.956, 8.673], [2.582, 0.539, 6.465], [6.294, 7.138, 6.522], [3.058, 10.038, 10.484], [7.734, 7.048, 5.842], [7.273, 9.245, 12.251], [8.915, 1.075, 9.979], [9.866, 4.606, 16.147], [0.954, 4.608, 15.761], [4.247, 4.818, 12.625], [0.988, 0.983, 10.324], [10.331, 5.324, 7.454], [3.192, 4.799, 10.248], [0.516, 5.239, 9.802], [8.793, 2.547, 9.238], [5.826, 6.979, 12.435], [3.7, 4.014, 5.774], [5.287, 8.167, 8.846], [8.882, 2.124, 20.256], [1.9, 7.298, 22.461], [5.398, 0.615, 23.989], [0.15, 0.929, 22.163], [5.397, 3.422, 23.927], [1.966, 0.324, 16.724], [8.901, 2.048, 22.456], [7.335, 3.552, 19.87], [6.723, 10.402, 19.192], [1.898, 0.616, 23.984], [2.103, 1.089, 18.616], [3.658, 2.244, 17.818], [5.401, 8.675, 23.935], [5.401, 7.299, 22.466], [1.524, 9.644, 19.097], [1.665, 2.105, 20.327], [3.651, 9.964, 23.561], [1.999, 7.434, 20.41], [0.152, 9.966, 23.559], [3.043, 2.535, 14.67], [3.649, 0.93, 22.169], [8.9, 5.863, 23.986], [5.395, 5.862, 23.989], [7.154, 8.707, 21.984], [8.673, 0.836, 18.589], [0.15, 6.182, 22.167], [8.81, 6.012, 18.559], [3.872, 0.121, 19.335], [1.898, 5.862, 23.982], [3.649, 6.182, 22.166], [1.896, 3.422, 23.922], [7.149, 6.183, 22.174], [0.086, 6.992, 18.459], [3.643, 3.452, 21.972], [0.147, 4.711, 23.551], [5.662, 0.697, 16.635], [0.149, 8.702, 21.981], [6.865, 5.132, 18.797], [0.15, 3.345, 19.548], [3.646, 4.712, 23.553], [5.398, 2.048, 22.46], [0.02, 1.646, 18.265], [5.361, 7.758, 20.195], [7.151, 9.965, 23.565], [5.53, 2.547, 20.198], [1.898, 2.047, 22.453], [8.656, 8.183, 16.015], [1.903, 8.673, 23.93], [8.898, 3.424, 23.925], [0.145, 3.453, 21.968], [2.64, 3.592, 16.496], [5.345, 1.3, 18.544], [0.171, 8.333, 19.851], [7.227, 2.329, 18.193], [7.148, 3.456, 21.974], [7.15, 0.933, 22.175], [8.901, 8.674, 23.938], [10.406, 8.848, 16.453], [7.766, 7.783, 17.94], [7.148, 4.713, 23.558], [7.23, 8.581, 19.75], [3.511, 8.68, 19.762], [8.788, 7.318, 20.348], [8.904, 0.616, 23.986], [1.858, 8.86, 16.832], [1.733, 3.866, 18.361], [8.331, 0.02, 16.706], [6.777, 9.04, 15.454], [9.67, 4.279, 17.759], [3.658, 8.706, 21.979], [9.148, 9.712, 19.608], [8.901, 7.302, 22.466], [4.697, 8.507, 15.398], [6.536, 3.705, 15.679], [3.326, 7.93, 17.987], [7.262, 1.186, 14.615], [2.629, 8.291, 15.161], [9.136, 4.669, 20.095], [1.089, 7.422, 10.89], [1.993, 6.343, 14.572], [3.935, 5.048, 19.348], [10.205, 1.103, 14.927], [9.068, 7.291, 11.685], [8.383, 5.914, 9.755], [7.2, 2.07, 12.221], [9.13, 8.652, 14.039], [1.824, 5.726, 12.416]]}, "structure_after_r2SCAN": {"cell_angstrom": [10.5, 10.5, 29.0], "elements": "O O O O O Si O Si O O O O Si O Si O Si O Si O O O O Si O Si Si Si O Si O O O Si O Si Si O Si Si O O Si O O Si O Si O O O O O O O Si Si O O O O Si O O O O O O Si O O Si O Hf O O O O Hf Hf O O Hf O O Hf O O Hf O Hf O O O O O Hf O Hf O O O O O O O Hf O O O Hf Hf Hf O O Hf O Hf Hf O O O Hf Hf Hf O O O O O O Hf Hf Hf O O Hf O O O O O O Hf Ag Ba O O O O Ba Ag Ba Ba O Ba Ba O O", "tags": "000101110101011001100000000101101110000000101101110011000101111110111101122221211211221121212222121122221221211221121212221111222112111211111212111111111111111", "positions_angstrom": [[1.98, 3.914, 7.771], [7.871, 2.614, 7.889], [5.545, 5.747, 6.393], [4.304, 6.822, 8.829], [4.013, 0.08, 5.812], [3.113, 2.072, 13.046], [5.771, 5.289, 10.41], [2.875, 4.651, 11.846], [9.98, 6.447, 5.011], [9.351, 3.527, 14.992], [4.756, 4.007, 8.16], [6.915, 4.611, 12.862], [0.583, 4.335, 8.5], [5.75, 8.556, 10.294], [3.636, 10.512, 11.937], [0.914, 9.46, 8.75], [7.845, 2.907, 6.274], [2.351, 3.133, 12.099], [1.97, 0.116, 9.372], [8.814, 4.104, 5.752], [8.344, 1.584, 5.438], [6.611, 7.559, 8.07], [1.002, 4.284, 5.357], [5.262, 9.753, 6.429], [1.362, 9.98, 6.236], [8.335, 0.04, 5.96], [10.143, 5.045, 5.851], [10.076, 0.768, 11.044], [5.351, 8.254, 5.805], [7.174, 0.085, 15.574], [9.85, 1.636, 12.323], [2.798, 0.661, 8.064], [9.338, 6.092, 15.91], [8.917, 8.688, 12.309], [2.414, 0.53, 12.906], [9.176, 7.733, 5.649], [5.084, 4.227, 6.591], [10.095, 8.07, 6.946], [2.203, 3.553, 6.183], [0.196, 9.522, 7.302], [6.27, 3.27, 6.023], [4.989, 9.603, 8.016], [5.769, 5.38, 12.126], [9.394, 0.018, 7.216], [4.416, 4.787, 16.429], [4.51, 5.199, 9.359], [2.123, 1.965, 5.878], [5.927, 8.517, 11.909], [9.924, 9.676, 11.406], [8.166, 3.562, 10.255], [6.756, 10.362, 6.3], [8.835, 9.25, 5.032], [4.65, 9.373, 12.438], [4.403, 1.476, 12.081], [10.26, 2.956, 8.673], [2.582, 0.539, 6.465], [6.294, 7.138, 6.522], [3.053, 10.001, 10.458], [7.734, 7.048, 5.842], [7.343, 9.234, 12.185], [8.91, 1.07, 9.898], [10.154, 4.594, 15.844], [1.251, 4.566, 15.493], [4.351, 4.734, 12.552], [1.012, 1.032, 10.252], [10.331, 5.324, 7.454], [3.216, 4.831, 10.223], [0.536, 5.242, 9.792], [8.794, 2.557, 9.226], [5.805, 7.002, 12.408], [3.7, 4.014, 5.774], [5.289, 8.172, 8.842], [9.234, 2.109, 19.932], [2.267, 7.294, 22.13], [5.764, 0.611, 23.658], [0.516, 0.925, 21.832], [5.764, 3.418, 23.596], [2.322, 0.296, 16.408], [9.268, 2.044, 22.125], [7.694, 3.521, 19.538], [7.078, 10.414, 18.956], [2.264, 0.612, 23.653], [2.426, 0.998, 18.312], [3.945, 2.25, 17.588], [5.768, 8.672, 23.604], [5.768, 7.296, 22.135], [1.874, 9.578, 18.763], [2.017, 2.097, 19.982], [4.018, 9.96, 23.23], [2.366, 7.389, 20.067], [0.518, 9.962, 23.228], [3.296, 2.568, 14.528], [4.016, 0.926, 21.838], [9.267, 5.859, 23.655], [5.762, 5.858, 23.658], [7.521, 8.704, 21.653], [9.022, 0.814, 18.306], [0.516, 6.178, 21.836], [9.146, 5.99, 18.262], [4.208, 0.075, 19.06], [2.265, 5.858, 23.651], [4.016, 6.179, 21.835], [2.263, 3.419, 23.591], [7.516, 6.179, 21.843], [0.418, 6.966, 18.116], [4.01, 3.448, 21.641], [0.514, 4.708, 23.22], [5.896, 0.539, 16.436], [0.516, 8.699, 21.65], [7.216, 5.067, 18.413], [0.51, 3.349, 19.242], [4.013, 4.708, 23.222], [5.765, 2.044, 22.129], [0.375, 1.641, 17.931], [5.72, 7.724, 19.869], [7.518, 9.962, 23.234], [5.877, 2.559, 19.893], [2.265, 2.043, 22.122], [8.964, 8.192, 15.794], [2.27, 8.67, 23.599], [9.265, 3.42, 23.594], [0.511, 3.45, 21.637], [2.964, 3.65, 16.333], [5.656, 1.265, 18.286], [0.526, 8.281, 19.526], [7.551, 2.285, 17.873], [7.515, 3.453, 21.643], [7.517, 0.929, 21.844], [9.268, 8.671, 23.607], [10.714, 8.882, 16.192], [8.067, 7.748, 17.666], [7.515, 4.709, 23.227], [7.579, 8.581, 19.461], [3.876, 8.618, 19.414], [9.144, 7.294, 20.027], [9.271, 0.612, 23.655], [2.183, 8.84, 16.483], [2.058, 4.044, 18.151], [8.604, -0.053, 16.46], [7.062, 8.981, 15.204], [9.972, 4.233, 17.448], [4.025, 8.702, 21.648], [9.514, 9.678, 19.276], [9.268, 7.298, 22.136], [4.985, 8.394, 15.204], [6.874, 3.89, 15.624], [3.705, 7.964, 17.6], [7.494, 1.177, 14.462], [2.886, 8.365, 14.735], [9.471, 4.659, 19.792], [1.16, 7.422, 10.923], [2.181, 6.375, 14.698], [4.284, 4.959, 19.216], [10.463, 1.111, 14.752], [9.112, 7.297, 11.563], [8.41, 5.918, 9.714], [7.245, 2.124, 12.199], [9.387, 8.707, 13.834], [1.968, 5.787, 12.427]]}, "run_times": ["melt and quench of 2 cells with the learned potential PET-MAD, 64 runs (159 atoms): 2,078 to 5,082 s each on 4 vCPUs (AMD EPYC, Intel Xeon).", "r²SCAN relaxation, 126 runs (159 atoms): 127 to 819 s each on 16 vCPUs (AMD EPYC, Intel Xeon).", "HSE06 single point, 4 runs (159 atoms): 568 to 1,014 s each on 16 vCPUs (AMD EPYC, Intel Xeon)."]}